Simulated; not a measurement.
{"formula": "Cs2AgSbCl6", "space_group": "Fm-3m", "property": "formation and cohesive energy", "units": {"formation energy": "eV per atom", "cohesive energy": "eV per atom"}, "notes": ["The measured volume is a single paper's, mostly at room temperature, and other papers' can differ from it by 1 or 2%.", "These energies are for 0 K, without zero-point motion, and without spin–orbit coupling unless their method names it.", "The starting structure is a measured one from the Crystallography Open Database, with 10 atoms in the primitive cell.", "A method without structure_from relaxed the crystal itself. Its time sums all of its runs on this crystal, with any search of magnetic orders. A method with structure_from starts from that ground state, whose runs its time leaves out, and so does one with relaxed_again_from, which then relaxes the crystal by its own method. Runs on elements and free atoms, which many crystals share, are mostly left out too. Machines differ, so like runs' times can differ severalfold. K-points are counted before symmetry."], "calculated": {"the local density approximation": [{"method": "LDA", "program": "our DFT code", "notes": ["Its PAW files were made for PBE, and in tests two programs' LDA formation energies typically differed by 0.01 eV per atom, and by 0.02 in oxides."], "values": {"formation energy": -1.484}, "vCPU_hours": 0.04, "longest_run": "Our DFT code, LDA relaxation (10 atoms, 3×3×3 k-mesh, 5 steps): 13 s on 4 vCPUs (Intel Xeon)"}], "GGAs": [{"method": "BLYP", "program": "our DFT code", "values": {"formation energy": -1.349}, "vCPU_hours": 0.072, "longest_run": "Our DFT code, BLYP relaxation (10 atoms, 3×3×3 k-mesh, 5 steps): 14 s on 4 vCPUs (Intel Xeon)"}, {"method": "PBE", "program": "VASP 6.6.1", "values": {"formation energy": -1.328}}, {"method": "PBE", "program": "our DFT code", "values": {"formation energy": -1.337}, "vCPU_hours": 0.066, "longest_run": "Our DFT code, PBE single point with band energies (10 atoms, 3×3×3 k-mesh, bands at 15 k-points): 18 s on 4 vCPUs (Intel Xeon)"}, {"method": "PBEsol", "program": "our DFT code", "values": {"formation energy": -1.353}, "vCPU_hours": 0.056, "longest_run": "Our DFT code, PBEsol single point with band energies (10 atoms, 3×3×3 k-mesh, bands at 14 k-points): 15 s on 4 vCPUs (Intel Xeon)"}, {"method": "PBEsol", "program": "VASP 6.6.1", "values": {"formation energy": -1.345}}, {"method": "revPBE", "program": "our DFT code", "values": {"formation energy": -1.262}, "vCPU_hours": 0.083, "longest_run": "Our DFT code, revPBE single point with band energies (10 atoms, 3×3×3 k-mesh, bands at 22 k-points): 23 s on 4 vCPUs (Intel Xeon)"}, {"method": "RPBE", "program": "our DFT code", "values": {"formation energy": -1.279}, "vCPU_hours": 0.058, "longest_run": "Our DFT code, RPBE relaxation (10 atoms, 5×5×5 k-mesh, 2 steps): 9 s on 4 vCPUs (Intel Xeon)"}], "GGAs with dispersion forces": [{"method": "BEEF-vdW", "program": "VASP 6.6.1", "values": {"formation energy": -1.464}}, {"method": "optB86b-vdW", "program": "VASP 6.6.1", "values": {"formation energy": -1.498}}, {"method": "optB88-vdW", "program": "VASP 6.6.1", "values": {"formation energy": -1.537}}, {"method": "PBE+D3", "program": "our DFT code", "values": {"formation energy": -1.43}, "vCPU_hours": 0.054, "longest_run": "Our DFT code, PBE+D3 single point with band energies (10 atoms, 3×3×3 k-mesh, bands at 14 k-points): 18 s on 4 vCPUs (Intel Xeon)"}, {"method": "rev-vdW-DF2", "program": "VASP 6.6.1", "values": {"formation energy": -1.46}}, {"method": "revPBE+D3", "program": "our DFT code", "values": {"formation energy": -1.421}, "vCPU_hours": 0.067, "longest_run": "Our DFT code, revPBE+D3 single point with band energies (10 atoms, 3×3×3 k-mesh, bands at 15 k-points): 18 s on 4 vCPUs (Intel Xeon)"}, {"method": "rVV10", "program": "VASP 6.6.1", "values": {"formation energy": -1.501}}, {"method": "vdW-DF-cx", "program": "VASP 6.6.1", "values": {"formation energy": -1.451}}, {"method": "vdW-DF2", "program": "VASP 6.6.1", "values": {"formation energy": -1.562}}, {"method": "vdW-DF3-opt2", "program": "VASP 6.6.1", "values": {"formation energy": -1.482}}], "meta-GGAs": [{"method": "LAK", "program": "VASP 6.6.1", "values": {"formation energy": -1.63}}, {"method": "MS2", "program": "VASP 6.6.1", "values": {"formation energy": -1.383}}, {"method": "revTPSS", "program": "VASP 6.6.1", "notes": ["In our tests this functional took one or more elements, which it isn't run on, to energies that seem too low by over 0.1 eV per atom. A compound could do the same."], "values": {"formation energy": -1.311}}, {"method": "r²SCAN", "program": "our DFT code", "values": {"formation energy": -1.524, "cohesive energy": 2.98}, "vCPU_hours": 0.047, "longest_run": "Our DFT code, r²SCAN single point (10 atoms, 3×3×3 k-mesh, spin-polarised): 9 s on 4 vCPUs (Intel Xeon)"}, {"method": "r²SCAN", "program": "VASP 6.6.1", "values": {"formation energy": -1.518, "cohesive energy": 2.96}}, {"method": "r²SCAN", "program": "ABINIT 10.8.3", "values": {"formation energy": -1.517}}, {"method": "r²SCAN+D3", "program": "our DFT code", "values": {"formation energy": -1.571}, "vCPU_hours": 0.042, "longest_run": "Our DFT code, r²SCAN+D3 single point with band energies (10 atoms, 3×3×3 k-mesh, bands at 22 k-points): 10 s on 4 vCPUs (Intel Xeon)"}, {"method": "r²SCAN+D4", "program": "our DFT code", "values": {"formation energy": -1.557}, "vCPU_hours": 0.043, "longest_run": "Our DFT code, r²SCAN+D4 single point with band energies (10 atoms, 3×3×3 k-mesh, bands at 22 k-points): 10 s on 4 vCPUs (Intel Xeon)"}, {"method": "r²SCAN+rVV10", "program": "our DFT code", "values": {"formation energy": -1.586, "cohesive energy": 3.13}, "vCPU_hours": 0.062, "longest_run": "Our DFT code, r²SCAN+rVV10 relaxation (10 atoms, 3×3×3 k-mesh, 5 steps): 12 s on 4 vCPUs (AMD EPYC)"}, {"method": "r²SCAN-L", "program": "VASP 6.6.1", "notes": ["In our tests this functional took one or more elements, which it isn't run on, to energies that seem too low by over 0.1 eV per atom. A compound could do the same."], "values": {"formation energy": -1.476}}, {"method": "SCAN", "program": "VASP 6.6.1", "values": {"formation energy": -1.512}}, {"method": "r²SCAN+rVV10, corrected for spin–orbit coupling", "program": "our DFT code", "structure_from": "r²SCAN+rVV10", "spin_orbit_shift_from": {"formation energy": "r²SCAN+rVV10+SOC in our DFT code"}, "values": {"formation energy": -1.581}, "vCPU_hours": 0.031, "longest_run": "Our DFT code, r²SCAN+rVV10+SOC single point with band energies (10 atoms, 3×3×3 k-mesh, bands at 7 k-points): 7 s on 16 vCPUs (AMD EPYC)"}, {"method": "r²SCAN, corrected for spin–orbit coupling", "program": "our DFT code", "structure_from": "r²SCAN", "spin_orbit_shift_from": {"formation energy": "r²SCAN+SOC in our DFT code"}, "values": {"formation energy": -1.519}, "vCPU_hours": 0.019, "longest_run": "Our DFT code, r²SCAN+SOC single point with band energies (10 atoms, 3×3×3 k-mesh, bands at 7 k-points): 17 s on 4 vCPUs (Intel Xeon)"}], "hybrid functionals": [{"method": "HSE06", "program": "our DFT code", "values": {"formation energy": -1.388}, "vCPU_hours": 0.3, "longest_run": "Our DFT code, r²SCAN single point with band energies (10 atoms, 3×3×3 k-mesh, bands at 22 k-points): 23 s on 4 vCPUs (Intel Xeon)"}, {"method": "HSE06", "program": "VASP 6.6.1", "values": {"formation energy": -1.381}}, {"method": "HSE06+D3", "program": "our DFT code", "values": {"formation energy": -1.5}, "vCPU_hours": 0.21, "longest_run": "Our DFT code, HSE06+D3 relaxation (10 atoms, 16 k-points, 4 steps): 16 s on 16 vCPUs (Intel Xeon)"}, {"method": "HSEsol", "program": "our DFT code", "values": {"formation energy": -1.406}, "vCPU_hours": 0.34, "longest_run": "Our DFT code, HSEsol single point with band energies (10 atoms, 3×3×3 k-mesh, bands at 3 k-points): 32 s on 16 vCPUs (Intel Xeon)"}, {"method": "PBE0", "program": "our DFT code", "values": {"formation energy": -1.397}, "vCPU_hours": 0.29, "longest_run": "Our DFT code, PBE0 relaxation (10 atoms, 16 k-points, 5 steps): 30 s on 16 vCPUs (AMD EPYC)"}, {"method": "r²SCAN0", "program": "our DFT code", "values": {"formation energy": -1.53}, "vCPU_hours": 0.25, "longest_run": "Our DFT code, r²SCAN0 relaxation (10 atoms, 16 k-points, 4 steps): 28 s on 16 vCPUs (AMD EPYC)"}, {"method": "r²SCANh", "program": "our DFT code", "values": {"formation energy": -1.526}, "vCPU_hours": 0.35, "longest_run": "Our DFT code, r²SCANh single point with band energies (10 atoms, 3×3×3 k-mesh, bands at 3 k-points): 36 s on 16 vCPUs (Intel Xeon)"}, {"method": "HSE06, corrected for spin–orbit coupling", "program": "our DFT code", "structure_from": "HSE06", "spin_orbit_shift_from": {"formation energy": "r²SCAN+SOC in our DFT code"}, "values": {"formation energy": -1.383}, "vCPU_hours": 0.37, "longest_run": "Our DFT code, HSE06+SOC single point with band energies (10 atoms, 16 k-points, bands at 2 k-points): 80 s on 16 vCPUs (AMD EPYC)"}]}, "without_a_value": [{"methods": ["B3LYP in our DFT code"], "why": "It ran, and gave no value of this that we count. Its report says: Elemental Sb couldn't be calculated in B3LYP, so there is no formation energy."}, {"methods": ["AM05 in VASP"], "why": "It ran, and gave no value of this that we count. Its report says: Elemental Cl couldn't be calculated in AM05, so there is no formation energy."}, {"methods": ["OFR2 in VASP"], "why": "Our set-up doesn't run it."}]}